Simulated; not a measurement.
{"formula": "CsBrF", "space_group": "I4/mmm", "property": "lattice thermal conductivity", "of": {"temperature_K": 600}, "method": {"name": "the phonons' Boltzmann equation with three-phonon, four-phonon and isotope scattering, and wave-like tunnelling between branches, on forces from r²SCAN+rVV10", "program": "The DFT code, phono3py 4.13 and FourPhonon 1.3, with our own scripts for the force constants", "known_error": "In our tests near 300 K, some in PBEsol, crystals that were too anharmonic for this method or had imaginary modes came out at 0.3 to 4 times the measured value."}, "notes": ["The crystal is taken as perfectly ordered, and any mixing of its elements on one kind of site, as in a solid solution, would usually lower the conductivity, and greatly if their masses differ widely.", "Wavevectors q are in the reciprocal axes of the conventional cell.", "The remaining notes are on the crystal's structure and ground state.", "The gap of a halide in r²SCAN+rVV10 is typically 25 to 35% too narrow, by our tests."], "caution": "Some of these results are doubtful; see the notes after them.", "values": {"conductivity_W_per_m_K": null}, "structure": {"cell": {"a": 4.238, "c": 19.89}, "sites": [["Cs", "4e", 0, 0, 0.1697], ["Br", "4e", 0, 0, 0.44], ["F", "4e", 0, 0, 0.3158]], "relaxed_in": "r²SCAN+rVV10", "starting_structure": "a calculated one from the Materials Project"}, "ground_state": {"method": "r²SCAN+rVV10", "program": "dft", "energy_above_hull_meV_per_atom": 0, "magnetic_order": "none"}, "notes_on_the_results": {"notes": ["The conductivity isn't settled, since in displacements as large as thermal motion's at 600 K the cubic forces are 41.1% of the harmonic ones, and we trust force constants of the lattice at rest only up to 30%. The fitted force constants give no imaginary phonon.", "Its phonons' widths are on average 31.4% of their frequencies, counting none as over 100%, where we trust this perturbation theory only up to 8%. Without four-phonon scattering, whose calculated rates are unsure once they are so high, the mean width would be 20.3%. The solution itself came to 0.60 W/(m K), as a mean over directions. That and the figures below may be far off, and count as no values. In our tests, crystals that were too anharmonic mostly came out at 0.4 to 0.9 times their measured conductivities, but CuI at 4 times. The force constants were fitted to the forces in 108 randomly displaced supercells, with Born charges found by perturbation theory with r²SCAN.", "By direction, the solution came to 0.46 W/(m K) in the plane of a and b, and 0.88 along c.", "The heat capacity is 1.38 MJ/(m³ K). In displacements as large as classical thermal motion's, the cubic forces are 41% of the harmonic ones. The strongest bonds set that figure, which says little of a loosely held atom. Over all the modes, most of which carry little heat, the phonons' widths are on average 31.4% of their frequencies, and would be 20.3% without four-phonon scattering. Four-phonon collisions make 26% of the scattering of those that carry the heat.", "Half of the heat is carried by phonons below 27 cm⁻¹, and nine tenths below 70, in a spectrum that reaches 302 and whose widest gap runs from 112 to 138. Half is carried by free paths of over 4.7 nm, in modes that hold 1.7% of the heat capacity. Half is carried by phonons that are faster than 1.5 km/s, and half by those that live longer than 3.3 ps. These medians follow whichever modes still carry the heat, so more scattering can raise them.", "By frequency, in steps of 20 cm⁻¹ from zero, the shares of the heat are 30, 40, 17, 6, 1, 0, 0, 0 and 2%, with 4% above 180. By branch, counted from the lowest at each wavevector, the first 6 carry 25, 23, 24, 7, 9 and 2%, and the other 12 together 11%.", "These are the 8 modes with the largest shares of the heat on this mesh of 2,166 wavevectors, each with its number of equivalent wavevectors, its frequency, speed and lifetime, and their joint share: branch 3 at q = (1/19, 0, 0), ×4, 11 cm⁻¹, 2.6 km/s, 39 ps, 5.3%; branch 3 at q = (1/19, 0, 1/3), ×8, 22 cm⁻¹, 3.4 km/s, 5.4 ps, 2.7%; branch 2 at q = (1/19, 0, 1/3), ×8, 11 cm⁻¹, 1.9 km/s, 12 ps, 1.8%; branch 2 at q = (1/19, 1/19, 0), ×4, 7 cm⁻¹, 1.2 km/s, 68 ps, 1.6%; branch 1 at q = (1/19, 1/19, 1/3), ×8, 9 cm⁻¹, 1.2 km/s, 32 ps, 1.6%; branch 3 at q = (1/19, 1/19, 1/3), ×8, 24 cm⁻¹, 3.0 km/s, 4.7 ps, 1.6%; branch 1 at q = (1/19, 0, 0), ×4, 5 cm⁻¹, 1.1 km/s, 59 ps, 1.5%; branch 1 at q = (2/19, 1/19, 1/3), ×16, 14 cm⁻¹, 1.6 km/s, 8.4 ps, 1.3%. The modes nearest Γ also stand for the longer waves that the mesh misses, so their shares, and those of the lowest frequencies, depend on the mesh. The four-phonon rates are sampled at random, so the lifetime and share of a mode that is scattered mostly that way can be far off.", "It would be 24% higher without four-phonon scattering, the same with one isotope of each element, and the same by relaxation times, which treat every collision as resisting the flow. Tunnelling between modes gives 42% of it, or 0.25 W/(m K), which is left out of the shares of the heat above. Our own correction for the longest sound waves, which phono3py's mesh samples poorly, gives 5% of the conductivity. In grains of 100 nm, whose walls scatter every phonon, it is 0.56 W/(m K), or 93% as much. That includes 0.25 W/(m K) of tunnelling, which was calculated again with the walls' scattering added to the modes' widths. Of the heat in those grains, tunnelling aside, half is carried below 30 cm⁻¹ and nine tenths below 73, and the lowest three branches carry 68%. With tunnelling, the conductivity within such a grain is 0.42 W/(m K) along a, 0.42 along b and 0.85 along c. Tunnelling isn't calculated again for the mean values without four-phonon scattering and with one isotope of each element, but is held at 0.25 W/(m K).", "By the fitted force constants, the lowest optical mode at Γ is 31 cm⁻¹, moving the atoms mostly perpendicular to c, with 74% of its kinetic energy on Cs, 13% on Br and 13% on F; and the lowest mode of the waves that double the cell, at the zone-boundary point q = (0, 0, 1), is 17 cm⁻¹, moving the atoms mostly perpendicular to c, with 75% of its kinetic energy on Cs, 13% on F and 12% on Br. Under 40 cm⁻¹ the fit can be off by tens of cm⁻¹, and can hide a weak instability. A mode can be low because its atoms are heavy, so these shares needn't show which atom is held most loosely.", "At 600 K its phonons are strongly damped. Heat then also shifts their frequencies, which is left out, and can change the value by a third or more.", "A separate calculation of its harmonic spectrum, by frozen waves, found no imaginary mode at its own wavevectors."]}, "run_times": {"this_property": ["Drawing of randomly displaced supercells: 1 s on 4 vCPUs (AMD EPYC).", "r²SCAN+rVV10 single point, 88 runs: from 6 s (18 atoms, 3 k-points) to 23 s (24 atoms, 2×2×2 k-mesh) on 4 vCPUs, summing to 16 min.", "r²SCAN+rVV10 single point, 24 runs (30 atoms): from 5 s to 10 s (both of those: 2×2×2 k-mesh) on 16 vCPUs (AMD EPYC), summing to 3.0 min.", "r²SCAN DFPT permittivity and Born charges with their ground state (6 atoms, 100 k-points, further k-points of its own for the field's response): 11 s on 4 vCPUs (AMD EPYC).", "phono3py and FourPhonon, phonon Boltzmann transport with three-phonon scattering and randomly sampled four-phonon processes, after a fit of force constants to given forces (6 atoms, 2,166 three-phonon q-points): 2.6 min on 16 vCPUs (Intel Xeon).", "Together these used 2.6 vCPU-hours."]}}